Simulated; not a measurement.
{"formula": "Ba2YBiO6", "space_group": "R-3", "property": "electronic permittivity and Born charges", "method": {"name": "HSE06 perturbation theory, with the ions held, on the structure from r²SCAN", "program": "dft", "known_error": "In our tests of HSE06 on 19 crystals without moments, the electronic permittivity was typically 2% from the measured one, and at worst 35% too low."}, "notes": ["The indices and the reflectance, at normal incidence, hold well below the gap and above the vibrations, and the polarisability is by Clausius and Mossotti's relation. A single permittivity is a mean over directions, and the single index and the reflectance follow from the mean electronic permittivity. The principal indices are listed lowest first, and the birefringence is their spread.", "Tensors have x along a and y in the plane of a and b, and a Born tensor is that of the atom at its site's listed position, with a row for each direction of the field.", "The structure's stability wasn't tested in HSE06.", "The values leave out spin–orbit coupling.", "The remaining notes are on the crystal's structure and ground state.", "The gap in r²SCAN is typically 20 to 30% too narrow, by our tests."], "structure": {"cell": {"a": 6.09, "c": 14.818}, "sites": [["Ba", "6c", 0, 0, 0.2505], ["Y", "3a", 0, 0, 0], ["Bi", "3b", 0, 0, 0.5], ["O", "18f", 0.011, 0.4622, 0.2479]], "relaxed_in": "r²SCAN", "starting_structure": "a calculated one from the Alexandria database"}, "values": {"electronic_permittivity": 4.11, "refractive_index": 2.03, "principal_refractive_indices": [2.018, 2.033, 2.033], "birefringence": 0.015, "reflectance_below_the_gap": 0.115, "electronic_polarisability_Å3_per_formula_unit": 19.3, "electronic_permittivity_tensor": [[4.13, 0, 0], [0, 4.13, 0], [0, 0, 4.07]], "born_charges_e": [{"site": "Ba", "mean": 2.69, "tensor": [[2.74, 0.04, 0], [-0.04, 2.74, 0], [0, 0, 2.61]]}, {"site": "Y", "mean": 4.45, "tensor": [[4.48, -0.27, 0], [0.27, 4.48, 0], [0, 0, 4.37]]}, {"site": "Bi", "mean": 4.89, "tensor": [[4.88, 0.1, 0], [-0.1, 4.88, 0], [0, 0, 4.89]]}, {"site": "O", "mean": -2.45, "tensor": [[-2.68, -0.41, 0.61], [-0.44, -2.27, 0.39], [0.64, 0.38, -2.41]]}]}, "ground_state": {"method": "r²SCAN", "program": "dft", "energy_above_hull_meV_per_atom": 0, "magnetic_order": "none"}, "run_times": {"this_property": ["HSE06 single point (10 atoms, 3×3×3 k-mesh): 6 s on 16 vCPUs (AMD EPYC).", "HSE06 DFPT permittivity and Born charges with their ground state (10 atoms, 3×3×3 k-mesh, further k-points of its own for the field's response): 40 s on 16 vCPUs (AMD EPYC).", "Together these used 12 vCPU-minutes."]}}